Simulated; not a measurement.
{"formula": "Fr2YInBr6", "space_group": "Fm-3m", "property": "electric field gradients and quadrupole couplings", "method": {"name": "r²SCAN+rVV10", "program": "dft", "known_error": "In our tests on 74 crystals, 83 quadrupole couplings of various elements lay typically 10% from the measured ones, and within 25% four times in five, though small ones can be far off."}, "notes": ["The gradients are for atoms at rest. Vzz is the tensor's principal value of largest size. A coupling is the size of eQVzz/h, for the isotope's tabulated quadrupole moment Q (Stone, IAEA, INDC(NDS)-0833, 2021).", "Spin–orbit coupling is left out, which can move the gradients at and beside In. In our tests it moved some heavy elements' by next to nothing, and Bi's in Bi₂Se₃ by over half.", "The remaining notes are on the crystal's structure and ground state.", "Nearly all the compounds of Fr from which the hull is built are copies of like elements' compounds, so a missing competing phase is likelier than usual.", "The gap of a halide in r²SCAN+rVV10 is typically 25 to 35% too narrow, by our tests."], "structure": {"cell": {"a": 11.731}, "sites": [["Fr", "8c", 0.25, 0.25, 0.25], ["Y", "4a", 0, 0, 0], ["In", "4b", 0.5, 0.5, 0.5], ["Br", "24e", 0.2362, 0, 0]], "relaxed_in": "r²SCAN+rVV10", "starting_structure": "a guess, made by putting other elements into another crystal's structure, with its cell estimated from like compounds, by learned potentials and a fit to DFT's volumes"}, "values": {"sites": {"Fr": {"Vzz_1e21_V_per_m2": 0.0}, "Y": {"Vzz_1e21_V_per_m2": 0.0}, "In": {"Vzz_1e21_V_per_m2": 0.0}, "Br": {"Vzz_1e21_V_per_m2": 9.55, "asymmetry": 0.0, "Vzz_axis": "along ⟨100⟩ (along its bonds to In and Y)", "isotope": "79Br", "quadrupole_coupling_size_MHz": 71.3, "highest_NQR_line_MHz": 35.6}}}, "ground_state": {"method": "r²SCAN+rVV10", "program": "dft", "energy_above_hull_meV_per_atom": 34, "magnetic_order": "none"}, "notes_on_the_results": {"notes": ["Among the atoms of Br, Vzz lies along 3 different directions.", "By Löwdin's projections, Br's p orbital along the axis of Vzz holds 1.73 electrons, and the two across it 1.89 each on average. These counts move charge from anions to cations, so they compare only between sites with like neighbours, and to about 0.03 electron. In our tests an imbalance of under 0.2 electron followed the gradient poorly."]}, "run_times": {"this_property": ["r²SCAN+rVV10 single point with electric field gradients (10 atoms, 5×5×5 k-mesh): 26 s on 4 vCPUs (Intel Xeon).", "r²SCAN+rVV10 single point (10 atoms, 5×5×5 k-mesh): 36 s on 4 vCPUs (Intel Xeon).", "Together these used 4.1 vCPU-minutes."]}}